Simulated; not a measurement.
{"series": "Ions by the loss of Cp from ZnCpX, in the gas", "what_changes": "the ligand X", "about": "These values are gathered from the members' own records, and the series may have further members that aren't given here. A pair of members is compared in the methods that have both. The methods disagree on it if two put it in opposite orders, each by more than any stated margin, and it's otherwise too close to tell if one is within that margin. Signs are counted likewise. A percentage is null where the mean size is within the margin. Agreement between methods doesn't show that they're right.", "quantities": [{"quantity": "the threshold at 0 K of dissociative attachment, with the electron on what is lost, in eV", "methods_and_checks": ["A threshold is the least energy that an electron has to bring for the parts at rest, with no barrier or resonance calculated, and a negative one means that the step gives out energy. Single points in PySCF, in a triple-zeta basis with diffuse functions (quadruple zeta for CCSD(T)), on ωB97X-D3(BJ) structures, with a shared spin–orbit shift and, unless the value is vertical, zero-point energy. A member may never have been made. Each ion has the lowest form that any start reached. Other isomers weren't searched for, and may lie lower. Thresholds of attachment aren't checked against measurements."], "members": [{"member": "e⁻ + ZnCp2 → ZnCp + Cp⁻ (X = Cp)", "ωB97M-V": 0.72, "PBE0-D3(BJ)": 0.71, "r²SCAN-D4": 0.7, "B2GP-PLYP-D3(BJ)": 0.72}, {"member": "e⁻ + ZnCpMe → ZnMe + Cp⁻ (X = Me)", "ωB97M-V": 1.31, "PBE0-D3(BJ)": 1.24, "r²SCAN-D4": 1.24, "B2GP-PLYP-D3(BJ)": 1.26, "CCSD(T)": 1.58}, {"member": "e⁻ + ZnCpEt → ZnEt + Cp⁻ (X = Et)", "ωB97M-V": 1.28, "PBE0-D3(BJ)": 1.2, "r²SCAN-D4": 1.19, "B2GP-PLYP-D3(BJ)": 1.22}, {"member": "e⁻ + ZnCpCl → ZnCl + Cp⁻ (X = Cl)", "ωB97M-V": 1.14, "PBE0-D3(BJ)": 1.08, "r²SCAN-D4": 1.06, "B2GP-PLYP-D3(BJ)": 1.09, "CCSD(T)": 1.43}], "agreement": {"margin": 0.05, "all methods": {"on_each_member's_sign": {"agree": 4, "disagree": 0}, "on_each_pair's_order": {"agree": 5, "disagree": 0, "too_close_to_tell": 1}}, "PBE0-D3(BJ) against ωB97M-V": {"on_each_member's_sign": {"agree": 4, "disagree": 0}, "on_each_pair's_order": {"agree": 5, "disagree": 0, "too_close_to_tell": 1}, "mean_difference": -0.055, "mean_absolute_difference_as_percent_of_the_mean_size": 4.9, "mean_absolute_difference_in_changes_between_members_as_percent_of_their_mean_size": 11.5}, "r²SCAN-D4 against ωB97M-V": {"on_each_member's_sign": {"agree": 4, "disagree": 0}, "on_each_pair's_order": {"agree": 5, "disagree": 0, "too_close_to_tell": 1}, "mean_difference": -0.065, "mean_absolute_difference_as_percent_of_the_mean_size": 5.8, "mean_absolute_difference_in_changes_between_members_as_percent_of_their_mean_size": 11.5}, "B2GP-PLYP-D3(BJ) against ωB97M-V": {"on_each_member's_sign": {"agree": 4, "disagree": 0}, "on_each_pair's_order": {"agree": 5, "disagree": 0, "too_close_to_tell": 1}, "mean_difference": -0.04, "mean_absolute_difference_as_percent_of_the_mean_size": 3.6, "mean_absolute_difference_in_changes_between_members_as_percent_of_their_mean_size": 9.4}, "CCSD(T) against ωB97M-V": {"on_each_member's_sign": {"agree": 2, "disagree": 0}, "on_each_pair's_order": {"agree": 1, "disagree": 0}, "mean_difference": 0.28, "mean_absolute_difference_as_percent_of_the_mean_size": 22.9, "mean_absolute_difference_in_changes_between_members_as_percent_of_their_mean_size": 11.8}}}, {"quantity": "the threshold at 0 K of dissociative ionisation, in eV", "methods_and_checks": ["A threshold is the least energy that an electron has to bring for the parts at rest, with no barrier or resonance calculated, and a negative one means that the step gives out energy. Single points in PySCF, in a triple-zeta basis with diffuse functions (quadruple zeta for CCSD(T)), on ωB97X-D3(BJ) structures, with a shared spin–orbit shift and, unless the value is vertical, zero-point energy. A member may never have been made. Each ion has the lowest form that any start reached. Other isomers weren't searched for, and may lie lower. The check that follows covers only the members that are marked as within it. On 16 measured thresholds of dissociative ionisation (of halomethanes, three hydrides and three carbonyls), ωB97M-V is off by a mean of 0.25 eV (2.1%), which passes the limit of 3% that was set beforehand, as do its trends."], "members": [{"member": "e⁻ + ZnCp2 → ZnCp⁺ + Cp + 2 e⁻ (X = Cp)", "ωB97M-V": 9.97, "PBE0-D3(BJ)": 9.99, "r²SCAN-D4": 10.12, "B2GP-PLYP-D3(BJ)": 10.09}, {"member": "e⁻ + ZnCpMe → ZnMe⁺ + Cp + 2 e⁻ (X = Me)", "ωB97M-V": 10.34, "PBE0-D3(BJ)": 10.28, "r²SCAN-D4": 10.37, "B2GP-PLYP-D3(BJ)": 10.33, "CCSD(T)": 10.63}, {"member": "e⁻ + ZnCpEt → ZnEt⁺ + Cp + 2 e⁻ (X = Et)", "ωB97M-V": 10.04, "PBE0-D3(BJ)": 9.92, "r²SCAN-D4": 9.98, "B2GP-PLYP-D3(BJ)": 9.99}, {"member": "e⁻ + ZnCpCl → ZnCl⁺ + Cp + 2 e⁻ (X = Cl)", "ωB97M-V": 11.8, "PBE0-D3(BJ)": 11.78, "r²SCAN-D4": 11.88, "B2GP-PLYP-D3(BJ)": 11.84, "CCSD(T)": 12.11}], "agreement": {"margin": 0.05, "all methods": {"on_each_member's_sign": {"agree": 4, "disagree": 0}, "on_each_pair's_order": {"agree": 5, "disagree": 1}}, "PBE0-D3(BJ) against ωB97M-V": {"on_each_member's_sign": {"agree": 4, "disagree": 0}, "on_each_pair's_order": {"agree": 5, "disagree": 1}, "mean_difference": -0.045, "mean_absolute_difference_as_percent_of_the_mean_size": 0.5, "mean_absolute_difference_in_changes_between_members_as_percent_of_their_mean_size": 7.9}, "r²SCAN-D4 against ωB97M-V": {"on_each_member's_sign": {"agree": 4, "disagree": 0}, "on_each_pair's_order": {"agree": 5, "disagree": 1}, "mean_difference": 0.05, "mean_absolute_difference_as_percent_of_the_mean_size": 0.8, "mean_absolute_difference_in_changes_between_members_as_percent_of_their_mean_size": 11.7}, "B2GP-PLYP-D3(BJ) against ωB97M-V": {"on_each_member's_sign": {"agree": 4, "disagree": 0}, "on_each_pair's_order": {"agree": 5, "disagree": 1}, "mean_difference": 0.025, "mean_absolute_difference_as_percent_of_the_mean_size": 0.5, "mean_absolute_difference_in_changes_between_members_as_percent_of_their_mean_size": 9.7}, "CCSD(T) against ωB97M-V": {"on_each_member's_sign": {"agree": 2, "disagree": 0}, "on_each_pair's_order": {"agree": 1, "disagree": 0}, "mean_difference": 0.3, "mean_absolute_difference_as_percent_of_the_mean_size": 2.7, "mean_absolute_difference_in_changes_between_members_as_percent_of_their_mean_size": 1.4}}}, {"quantity": "the threshold at 0 K of dissociative attachment, with the electron on what remains, in eV", "methods_and_checks": ["A threshold is the least energy that an electron has to bring for the parts at rest, with no barrier or resonance calculated, and a negative one means that the step gives out energy. Single points in PySCF, in a triple-zeta basis with diffuse functions (quadruple zeta for CCSD(T)), on ωB97X-D3(BJ) structures, with a shared spin–orbit shift and, unless the value is vertical, zero-point energy. A member may never have been made. Each ion has the lowest form that any start reached. Other isomers weren't searched for, and may lie lower. Thresholds of attachment aren't checked against measurements."], "members": [{"member": "e⁻ + ZnCp2 → ZnCp⁻ + Cp (X = Cp)", "ωB97M-V": 0.68, "PBE0-D3(BJ)": 0.66, "r²SCAN-D4": 0.66, "B2GP-PLYP-D3(BJ)": 0.69}, {"member": "e⁻ + ZnCpMe → ZnMe⁻ + Cp (X = Me)", "ωB97M-V": 2.28, "PBE0-D3(BJ)": 2.23, "r²SCAN-D4": 2.2, "B2GP-PLYP-D3(BJ)": 2.33, "CCSD(T)": 2.54}, {"member": "e⁻ + ZnCpEt → ZnEt⁻ + Cp (X = Et)", "ωB97M-V": 2.28, "PBE0-D3(BJ)": 2.23, "r²SCAN-D4": 2.2, "B2GP-PLYP-D3(BJ)": 2.33}, {"member": "e⁻ + ZnCpCl → ZnCl⁻ + Cp (X = Cl)", "ωB97M-V": 0.77, "PBE0-D3(BJ)": 0.75, "r²SCAN-D4": 0.7, "B2GP-PLYP-D3(BJ)": 0.82, "CCSD(T)": 1.09}], "agreement": {"margin": 0.05, "all methods": {"on_each_member's_sign": {"agree": 4, "disagree": 0}, "on_each_pair's_order": {"agree": 4, "disagree": 0, "too_close_to_tell": 2}}, "PBE0-D3(BJ) against ωB97M-V": {"on_each_member's_sign": {"agree": 4, "disagree": 0}, "on_each_pair's_order": {"agree": 5, "disagree": 0, "too_close_to_tell": 1}, "mean_difference": -0.035, "mean_absolute_difference_as_percent_of_the_mean_size": 2.3, "mean_absolute_difference_in_changes_between_members_as_percent_of_their_mean_size": 1.9}, "r²SCAN-D4 against ωB97M-V": {"on_each_member's_sign": {"agree": 4, "disagree": 0}, "on_each_pair's_order": {"agree": 4, "disagree": 0, "too_close_to_tell": 2}, "mean_difference": -0.0625, "mean_absolute_difference_as_percent_of_the_mean_size": 4.2, "mean_absolute_difference_in_changes_between_members_as_percent_of_their_mean_size": 3.0}, "B2GP-PLYP-D3(BJ) against ωB97M-V": {"on_each_member's_sign": {"agree": 4, "disagree": 0}, "on_each_pair's_order": {"agree": 5, "disagree": 0, "too_close_to_tell": 1}, "mean_difference": 0.04, "mean_absolute_difference_as_percent_of_the_mean_size": 2.7, "mean_absolute_difference_in_changes_between_members_as_percent_of_their_mean_size": 1.9}, "CCSD(T) against ωB97M-V": {"on_each_member's_sign": {"agree": 2, "disagree": 0}, "on_each_pair's_order": {"agree": 1, "disagree": 0}, "mean_difference": 0.29, "mean_absolute_difference_as_percent_of_the_mean_size": 19.0, "mean_absolute_difference_in_changes_between_members_as_percent_of_their_mean_size": 4.0}}}]}